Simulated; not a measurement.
{"formula": "GaAlVF6", "space_group": "P312", "property": "electric field gradients and quadrupole couplings", "method": {"name": "r²SCAN+U (U = 1 eV on V)", "program": "dft", "known_error": "In our tests on 74 crystals, none a known magnet or with a U, 83 quadrupole couplings lay typically 10% from the measured ones, but small ones can be far off, and in four salts with nearly degenerate d orbitals Fe's Mössbauer splittings were mostly 1.6 to 3 times too large."}, "notes": ["The gradients are for atoms at rest. Vzz is the tensor's principal value of largest size. A coupling is the size of eQVzz/h, for the isotope's tabulated quadrupole moment Q (Stone, IAEA, INDC(NDS)-0833, 2021).", "The gradients are those of the magnetic state, whose order, uneven filling of the orbitals or slight distortion can give a site a gradient or an asymmetry that the structure's symmetry forbids. Where it makes a site's atoms differ, the largest is given. An NQR line leaves out the hyperfine field of that order, which would split it.", "The remaining notes are on the crystal's structure and ground state.", "In our tests on five chlorides and bromides, the gap in r²SCAN with a U was up to 1.5 eV too narrow. We have tested no fluoride, whose gap may be several eV too narrow.", "r²SCAN+U can choose the wrong magnetic order, or give one to a crystal that really has none."], "caution": "Some of these results are doubtful; see the notes after them.", "structure": {"cell": {"a": 5.254, "c": 5.527}, "sites": [["Ga", "1a", 0, 0, 0], ["Al", "1d", "1/3", "2/3", 0.5], ["V", "1f", "2/3", "1/3", 0.5], ["F", "6l", 0.0386, 0.3893, 0.3157]], "relaxed_in": "r²SCAN+U (U = 1 eV on V)", "starting_structure": "a calculated one from the Alexandria database"}, "values": {"sites": {"Ga": {"Vzz_1e21_V_per_m2": -1.11, "asymmetry": 0.0, "isotope": "69Ga", "quadrupole_coupling_size_MHz": 4.58, "highest_NQR_line_MHz": 2.29}, "Al": {"Vzz_1e21_V_per_m2": 0.34, "asymmetry": 0.0, "Vzz_axis": "along c", "isotope": "27Al", "quadrupole_coupling_size_MHz": 1.2, "highest_NQR_line_MHz": 0.359}, "V": {"Vzz_1e21_V_per_m2": 1.58, "asymmetry": 0.0, "isotope": "51V", "quadrupole_coupling_size_MHz": 1.99, "highest_NQR_line_MHz": 0.427}, "F": {"Vzz_1e21_V_per_m2": -5.93, "asymmetry": 0.88}}}, "ground_state": {"method": "r²SCAN+U", "program": "dft", "energy_above_hull_meV_per_atom": 131, "magnetic_order": "ferromagnetic", "kind_of_order_is_decided_in_this_method": false}, "notes_on_the_results": {"notes": ["By Löwdin's projections, Al's p orbital along the axis of Vzz holds 0.36 electrons, and the two across it 0.38 each on average. These counts move charge from anions to cations, so they compare only between sites with like neighbours, and to about 0.03 electron. In our tests an imbalance of under 0.2 electron followed the gradient poorly.", "Where the asymmetry is near 1, Vzz's sign and axis say little.", "The remaining notes are on the crystal's structure and ground state.", "The magnetic order is undecided, since the lowest states are too close to rank with confidence.", "The gap depends on the order: in r²SCAN+U and on the same k-points, another state, with opposed spins and no net moment, has a gap that is 0.08 eV wider."]}, "run_times": {"this_property": ["r²SCAN+U single point with electric field gradients (9 atoms, 384 k-points, spin-polarised): 39 s on 4 vCPUs (AMD EPYC).", "r²SCAN+U single point (9 atoms, 384 k-points, spin-polarised): 42 s on 4 vCPUs (AMD EPYC).", "Together these used 5.4 vCPU-minutes."]}}